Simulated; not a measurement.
{"formula": "Mg6Pd2Ag", "space_group": "P-3m1", "property": "relaxed structure and formation energy", "method": {"name": "r²SCAN", "program": "dft", "known_error": "On alloys and other crystals with few anions or none in our tests, it missed measured formation enthalpies by 0.05 eV per atom and volumes by 1.5% on average. Its competing phases and elements may have used any of our builds. Put on one zero, their energies agreed within 0.13 meV per atom in nine of ten, but about one magnetic run in fifty ended in another state."}, "notes": ["A learned potential took the relaxation's first steps, and DFT finished it. No distortion of lower symmetry was looked for, except any that an order of spins or orbitals brings, so the crystal may be unstable against one.", "The hull is built from a list of measured and predicted phases of these elements, in the same method. Most of those were relaxed by a learned potential and then loosely by DFT, which in a few left the potential's cell as it was.", "In our tests the cohesive energies of 22 transition metals missed by 0.4 eV per atom on average, and a compound carries its elements' errors in proportion.", "The states at the Fermi level are averaged over about 0.1 eV.", "A label such as Mg1 counts that element's sites, in the structure's order.", "The formation energy is relative to hcp Mg, fcc Pd (ferromagnetic in r²SCAN, unlike the real metal; the moments lower that metal by about 10 meV per Pd atom) and fcc Ag.", "Our list of phases has no other structure of this formula, so none was compared."], "structure": {"cell": {"a": 4.652, "c": 8.622}, "sites": [["Mg", "2c", 0, 0, 0.3088], ["Mg", "2d", "1/3", "2/3", 0.0969], ["Mg", "2d", "1/3", "2/3", 0.4419], ["Pd", "2d", "1/3", "2/3", 0.7602], ["Ag", "1a", 0, 0, 0]], "relaxed_in": "r²SCAN", "before_relaxation": {"source": "a calculated one from the Alexandria database", "space_group": "P-3m1", "cell": {"a": 4.681, "c": 8.685}, "sites": [["Mg", "2c", 0, 0, 0.3095], ["Mg", "2d", "1/3", "2/3", 0.0966], ["Mg", "2d", "1/3", "2/3", 0.4422], ["Pd", "2d", "1/3", "2/3", 0.7599], ["Ag", "1a", 0, 0, 0]]}}, "values": {"formation_energy_eV_per_atom": -0.369, "energy_above_hull_meV_per_atom": 41, "cohesive_energy_eV_per_atom": 2.74, "band_gap_eV": 0.0, "states_at_fermi_level_per_eV_per_atom": 0.34, "unenhanced_sommerfeld_coefficient_mJ_per_K2_per_mol_of_atoms": 0.8, "density_g_per_cm3": 4.79, "volume_Å3_per_atom": 17.96, "magnetic_order": "none", "dimensions_of_bonding": 3, "is_polar": false, "nearest_neighbours_Å": {"Mg–Ag": 2.66, "Mg–Pd": 2.74}, "neighbours": {"Mg1": "1 Ag at 2.66 Å, 3 Pd at 2.75 Å and 7 Mg (3 at 2.92, 3 at 3.25 and 1 at 3.30 Å)", "Mg2": "3 Ag at 2.81 Å, 4 Pd (1 at 2.90 and 3 at 2.95 Å) and 7 Mg (1 at 2.98, 3 at 3.16 and 3 at 3.25 Å)", "Mg3": "4 Pd (1 at 2.74 and 3 at 3.20 Å) and 7 Mg (3 at 2.87, 3 at 2.92 and 1 at 2.98 Å)", "Pd": "11 Mg at 2.74 to 3.20 Å", "Ag": "8 Mg (2 at 2.66 and 6 at 2.81 Å) [cube]"}, "shortest_distances_of_other_pairs_Å": {"Pd–Ag": 3.39}, "lowest_mixture_of_other_formulas": [{"formula": "Mg4PdAg", "space_group": "F-43m", "share_of_atoms": 0.667, "formation_energy_eV_per_atom": -0.352, "structure_is_by_analogy": true}, {"formula": "Mg2Pd", "space_group": "Fd-3m", "share_of_atoms": 0.333, "formation_energy_eV_per_atom": -0.528, "structure_is_from": "the Materials Project"}], "energy_above_that_mixture_meV_per_atom": 41}, "notes_on_the_results": {"notes": ["No lower state came from starting with parallel or opposed spins."]}, "run_times": {"relaxation_and_ground_state": ["The learned potential PET-MAD, first guess at the structure, which DFT may not use (9 atoms): 12 s on 4 vCPUs (AMD EPYC).", "r²SCAN single point, 8 runs (9 atoms): from 3 s (256 k-points, light settings) to 14 s (243 k-points, spin-polarised, light settings) on 4 vCPUs (AMD EPYC), summing to 68 s.", "r²SCAN single point, 4 runs (18 atoms, 128 k-points, spin-polarised, light settings): 10 to 19 s each on 16 vCPUs (AMD EPYC), summing to 56 s.", "r²SCAN relaxation, 2 runs (9 atoms, 5 steps): 8 s (288 k-points) and 12 s (648 k-points) on 16 vCPUs (AMD EPYC).", "r²SCAN single point with band energies (9 atoms, 375 k-points, bands at 161 k-points): 7 s on 16 vCPUs (AMD EPYC).", "Together these used 27 vCPU-minutes."]}}